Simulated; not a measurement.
{"formula": "TiGeO4", "space_group": "P2_1/c", "property": "point defect", "of": {"defect": "interstitial O"}, "method": {"name": "HSE06 supercell at one k-point, with the atoms held where r²SCAN left them after a search in PBEsol, and corrected for its size", "program": "VASP 6.6.1, with our DFT code for the band gap and the permittivities, and pydefect 0.10.1 for the correction"}, "notes": ["Charges from 0 to −2 were calculated, in a supercell of 96 atoms whose images lie 10.7 Å apart. There, at one mean-value k-point, away from Γ, VASP relaxed nine defect structures with PBEsol, and then, with r²SCAN, the best at each charge that the defect held. A relaxation stops, often at its first step in the second functional, once it is predicted to gain under 4 meV more in the first or 8 meV in the second, and that gain is counted. One that runs out of steps may have up to 50 meV left. The size correction (after Kumagai and Oba) uses a static permittivity of 33 to 188 by axis.", "Only its likeliest places were calculated, so a lower one may have been missed. Only the nearest neighbours are listed, so longer bonds may be left out.", "In such a compound of Ti, HSE06's gap may be too wide as well as too narrow, and the levels' depths err with it.", "The remaining notes are on the crystal's structure and ground state.", "The gap in r²SCAN is typically 20 to 30% too narrow, by our tests."], "caution": "Some of these results are doubtful; see the notes after them.", "values": {"host_band_gap_eV": 3.22, "stable_charges": [0, -2], "further_charges_may_be_stable": true, "transition_levels": [{"charges": "0/-2", "above_valence_band_eV": 2.14, "below_conduction_band_eV": 1.08}]}, "structure": {"cell": {"a": 5.373, "b": 4.492, "c": 5.347, "beta": 113.47}, "sites": [["Ti", "2a", 0, 0, 0], ["Ge", "2d", 0.5, 0, 0.5], ["O", "4e", 0.1603, 0.1864, 0.3554], ["O", "4e", 0.3534, 0.7023, 0.6571]], "relaxed_in": "r²SCAN", "starting_structure": "a calculated one from the Alexandria database"}, "ground_state": {"method": "r²SCAN", "program": "our DFT code", "energy_above_hull_meV_per_atom": 46, "magnetic_order": "none"}, "notes_on_the_results": {"notes": ["VASP then ran HSE06 on four of the defect's structures and on the perfect cell, with the atoms held. Those are the states that were stable in r²SCAN or might become so, and the hybrid hasn't tested any other charge. The valence-band top is the perfect cell's highest level, moved by r²SCAN's step from its k-point to the true top, and the gap of 3.2 eV is HSE06's by our DFT code.", "As the Fermi level rises through the gap, the defect's charge goes from 0 to −2. (0/−2) lies 2.14 eV above the valence-band top and 1.08 eV below the conduction-band bottom. It takes more than one electron at once (negative U), and there the charge −1 lies 0.52 eV higher. No positive state was found to be stable in the gap.", "Counting from the valence-band top, the study from r²SCAN's energies, in the same gap, has (0/−2) at 2.00 eV.", "At a charge of −2, it has 3 Ti at 1.89 to 2.11 Å and 3 O at 2.16 to 2.28 Å. At a charge of 0, it has 1 O at 1.45 Å.", "At a charge of 0, HSE06 leaves a force of 1.4 eV/Å, net of any in the perfect cell, on an atom, so that state might gain up to some tenths of an eV by relaxing.", "No run was made at a positive charge, since the search stops where PBEsol shows no level of the defect's own for more holes, so such a state isn't ruled out."], "on_the_method": {"known_error": "This sort of defect wasn't checked systematically, but donors' levels deeper than 0.1 eV were 0.3 eV from measured ones on average, and anion vacancies' 0.5 eV."}}, "run_times": {"this_property": ["Our DFT code, r²SCAN single point (12 atoms, 72 k-points): 7 s on 4 vCPUs (Intel Xeon).", "Our DFT code, HSE06 single point with band energies (12 atoms, 90 k-points, bands at 1 k-point): 43 s on 16 vCPUs (Intel Xeon).", "Our DFT code, r²SCAN single point with band energies (12 atoms, 160 k-points, bands at 4 k-points): 13 s on 4 vCPUs (Intel Xeon).", "Our DFT code, r²SCAN DFPT Γ-point phonons, permittivity and Born charges with their ground state (12 atoms, 120 k-points, further k-points of its own for the field's response): 38 s on 16 vCPUs (AMD EPYC).", "Our DFT code, r²SCAN DFPT Γ-point phonons with their ground state (12 atoms, 480 k-points): 62 s on 16 vCPUs (AMD EPYC).", "pydefect, finite-size charge corrections, 16 runs: 2 to 5 s each on 4 vCPUs, summing to 41 s.", "Its runs, timed or not, include those on the perfect crystal, and the semilocal search for the defect's structures."]}}